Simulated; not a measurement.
{"formula": "YFeO3", "space_group": "Pnma", "property": "the electronic and static permittivities, Born charges and optical vibrations at Γ", "method": {"name": "the dielectric response, starting from the crystal as relaxed in r²SCAN0", "program": "our DFT code", "run_in": "PBEsol+U", "as_run": ["Perturbation theory here doesn't take r²SCAN0 with spin, so the crystal was relaxed again in PBEsol+U, with a U of 3.5 eV on Fe. Its cell is then 0.6% larger, and its gap on the k-mesh is 2.04 eV."], "in_general": "Perturbation theory gives the electronic permittivity and Born charges, without dispersion corrections. Where it can't take the ground state's functional, the crystal is relaxed in another. Harmonic vibrations give the ions' part. Against measurements, r²SCAN's electronic permittivity was typically 5% off (HSE06's 2%), at worst 31% high or 66% low, and the top frequency 3%. Across 120 crystals, r²SCAN's static permittivity was typically 4% off below 20, and 21% above. Our DFT code gives the electrons' response and force constants. A repeat uses VASP. Our own scripts take slopes where VASP gives only forces or Berry phases, impose symmetry and sum rules, find the modes, and apply Gonze and Lee's formulas.", "caveats": ["In our tests on other crystals, without a U, PBEsol's electronic permittivity was typically 10% above measurement, and more at narrow gaps."]}, "notes": ["Perturbation theory here doesn't take r²SCAN0 with spin, so the crystal was relaxed again in PBEsol+U, with a U of 3.5 eV on Fe. Its cell is then 0.6% larger, and its gap on the k-mesh is 2.04 eV. In our tests on other crystals, without a U, PBEsol's electronic permittivity was typically 10% above measurement, and more at narrow gaps.", "Our DFT code calculated the response to a field and the vibrations at Γ by perturbation theory in PBEsol+U, for the relaxed crystal, in its magnetic order."], "values": {"electronic_permittivity": 6.41, "static_permittivity": 27.6, "refractive_index": 2.532, "birefringence": 0.08, "lowest_optical_vibration_at_Γ_in_cm⁻¹": 91, "highest_vibration_at_Γ_without_the_longitudinal_shift_in_cm⁻¹": 622, "highest_vibration_at_Γ_with_the_longitudinal_shift_in_cm⁻¹": 627}, "structure": {"cell": {"a": 5.561, "b": 7.579, "c": 5.26}, "sites": [["Y", "4c", 0.0677, 0.25, 0.4819], ["Fe", "4a", 0, 0, 0], ["O", "4c", 0.4602, 0.25, 0.6103], ["O", "8d", 0.1962, 0.557, 0.6936]], "relaxed_in": "r²SCAN0", "starting_structure": "a measured one from the Crystallography Open Database"}, "notes_on_the_results": {"notes": ["Electronic permittivity ε∞, with the ions held: 6.65 along a, 6.24 along b and 6.35 along c, with a mean of 6.41. Well below the gap and above the vibrations, the mean gives a refractive index of 2.532, and the birefringence is 0.080.", "Born charges in e, as means over directions: Y +3.85, Fe +4.07, O1 −2.65 (principal values −3.27, −2.77 and −1.92), O2 −2.63 (principal values −3.44, −2.34 and −2.12).", "Static permittivity, with the ions free and the cell held: 25.9 along a, 29.1 along b and 27.7 along c, with a mean of 27.6. Of the 21.1 that the ions add to the mean, 3.10 comes from the vibration at 310 cm⁻¹ (kinetic energy 53% Fe and 45% O), 2.85 from that at 246 cm⁻¹ (66% Fe and 31% O) and 2.37 from that at 234 cm⁻¹ (55% O, 35% Fe and 10% Y). The lowest vibration that adds 0.1 or more is at 135 cm⁻¹ (63% Y and 32% Fe), and adds 0.11. The polar vibrations' mean frequency, weighted by what each adds and taken over inverse squares, is 231 cm⁻¹.", "Optical vibrations at Γ, without the longitudinal shift, run from 91 to 622 cm⁻¹, and number 57. The lowest one's kinetic energy is 59% Y, 24% O and 17% Fe, and the highest one's 100% O. With the field that a long polar wave brings, the highest frequency in any direction is 627 cm⁻¹, and that vibration's kinetic energy is 79% O and 13% Fe."]}, "run_times": {"this_calculation": ["Our DFT code, PBEsol+U single point (20 atoms, 54 k-points, spin-polarised): 15 s on 4 vCPUs (AMD EPYC).", "Our DFT code, PBEsol+U single point (20 atoms, 180 k-points, spin-polarised): 13 s on 16 vCPUs (AMD EPYC).", "Our DFT code, PBEsol+U relaxation (20 atoms, 54 k-points, spin-polarised, 7 steps): 29 s on 16 vCPUs (AMD EPYC).", "Our DFT code, PBEsol+U single point with band energies, 2 runs (20 atoms, 180 k-points, spin-polarised): 19 s (bands at 102 k-points) and 24 s (bands at 5 k-points) on 16 vCPUs.", "Our DFT code, PBEsol+U DFPT Γ-point phonons, permittivity and Born charges with their ground state (20 atoms, 72 k-points, 288-point k-mesh for the field's response in a reduced basis, spin-polarised): 16 min on 16 vCPUs (AMD EPYC).", "Together these used 4.7 vCPU-hours."]}}